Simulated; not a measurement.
{"formula": "CsTiSnBr6", "space_group": "C2", "property": "relaxed structure and formation energy", "method": {"name": "r²SCAN+U+rVV10 (U = 1.4 eV on Ti)", "program": "dft", "known_error": "On oxides and halides with a U in our tests, it missed measured formation enthalpies by 0.03 eV per atom and volumes by 2% on average. Its competing phases and elements may have used any of our builds. Put on one zero, their energies agreed within 0.13 meV per atom in nine of ten, but about one magnetic run in fifty ended in another state."}, "notes": ["A learned potential took the relaxation's first steps, and DFT finished it. No distortion of lower symmetry was looked for, except any that an order of spins or orbitals brings, so the crystal may be unstable against one.", "The values with spin–orbit coupling rest on a further run, with no atom moved and the spins started along c. All the others leave it out.", "The hull is built from a list of measured and predicted phases of these elements, in the same method. Most of those were relaxed by a learned potential and then loosely by DFT, which in a few left the potential's cell as it was.", "The energies of the metals with a U, and of O₂, F₂ and Cl₂, each have a shift that is fitted to measured formation enthalpies.", "A label such as Br1 counts that element's sites, in the structure's order.", "The formation energy is relative to bcc Cs, Ti's fitted energy, grey Sn and solid Br₂.", "Our list of phases has no other structure of this formula, so none was compared.", "In our tests on five chlorides and bromides, the gap in r²SCAN with a U was up to 1.5 eV too narrow.", "r²SCAN+U+rVV10 can choose the wrong magnetic order, or give one to a crystal that really has none.", "A U can give moments to a compound with one d electron that really has none, as it does the metal SrVO₃, and VO₂, whose ions really pair.", "With a U, an order of the d orbitals can distort a crystal far more than it really does."], "caution": "Some of these results are doubtful; see the notes after them.", "values": {"formation_energy_eV_per_atom": -1.346, "energy_above_hull_meV_per_atom": 66, "band_gap_eV": 1.67, "gap_is_direct": true, "least_direct_gap_eV": 1.67, "density_g_per_cm3": 3.81, "volume_Å3_per_atom": 37.74, "magnetic_order": "ferromagnetic", "kind_of_order_is_decided_in_this_method": false, "net_moment_μB_per_formula_unit": 1.0, "formation_energy_with_spin_orbit_eV_per_atom": -1.34, "band_gap_with_spin_orbit_eV": 1.66, "dimensions_of_bonding": 3, "is_polar": true, "nearest_neighbours_Å": {"Ti–Br": 2.55, "Sn–Br": 2.82, "Cs–Br": 3.51}, "neighbours": {"Cs": "6 Br (2 at 3.51, 2 at 3.53 and 2 at 3.60 Å) [CsBr₆ octahedron, angles 74 to 113°]", "Ti": "6 Br (2 at 2.55, 2 at 2.63 and 2 at 2.64 Å) [TiBr₆ octahedron, angles 85 to 100°]", "Sn": "6 Br (2 at 2.82, 2 at 2.95 and 2 at 3.14 Å)", "Br1": "1 Ti at 2.63 Å, 1 Sn at 2.82 Å (Ti–Br–Sn 98°) and 1 Cs at 3.51 Å", "Br2": "1 Ti at 2.64 Å, 1 Sn at 2.95 Å (Ti–Br–Sn 100°) and 1 Cs at 3.53 Å", "Br3": "1 Ti at 2.55 Å, 1 Sn at 3.14 Å (Ti–Br–Sn 97°) and 1 Cs at 3.60 Å"}, "lowest_mixture_of_other_formulas": [{"formula": "Cs3Ti2Br9", "space_group": "Cmc2_1", "share_of_atoms": 0.389, "formation_energy_eV_per_atom": -1.778, "structure_is_by_analogy": true}, {"formula": "SnBr2", "space_group": "Pnma", "share_of_atoms": 0.333, "formation_energy_eV_per_atom": -0.832, "structure_is_from": "the Materials Project"}, {"formula": "CsTi2Br7", "space_group": "P2_1/m", "share_of_atoms": 0.278, "formation_energy_eV_per_atom": -1.596, "structure_is_by_analogy": true}], "energy_above_that_mixture_meV_per_atom": 66}, "structure": {"cell": {"a": 7.874, "b": 11.616, "c": 7.438, "beta": 93.09}, "sites": [["Cs", "2a", 0, 0, 0], ["Ti", "2b", 0, 0.3382, 0.5], ["Sn", "2b", 0, 0.6926, 0.5], ["Br", "4c", 0.1456, 0.5048, 0.6923], ["Br", "4c", 0.1854, 0.1917, 0.6979], ["Br", "4c", 0.2246, 0.3291, 0.265]], "relaxed_in": "r²SCAN+U+rVV10 (U = 1.4 eV on Ti)", "before_relaxation": {"source": "a calculated one from the Alexandria database", "space_group": "P312", "cell": {"a": 7.386, "c": 7.918}, "sites": [["Cs", "1a", 0, 0, 0], ["Ti", "1d", "1/3", "2/3", 0.5], ["Sn", "1f", "2/3", "1/3", 0.5], ["Br", "6l", 0.038, 0.3899, 0.3071]]}}, "notes_on_the_results": {"notes": ["The crystal's relaxation moved far from the starting structure.", "The crystal's relaxation began in space group P312 with 9 atoms in the primitive cell, and didn't keep that symmetry.", "Through its 6 Br, Ti shares edges with 3 Sn. Through its 6 Br, Sn shares edges with 3 Ti. That count leaves out Cs.", "The magnetic order is undecided, since the lowest states are too close to rank with confidence. The spins lie 7.0 Å or more apart and hardly couple, so they would be paramagnetic at all but the lowest temperatures.", "Occupations of the d shells' natural orbitals, out of 1 for each spin, with U = 1.4 eV on Ti: Ti, majority 0.99, 0.30, 0.21, 0.12, 0.11 and minority 0.25, 0.21, 0.10, 0.09, 0.06.", "The electrons with a U may settle in several states, and this is the lowest that a search found in this cell. The orbitals with a U have less symmetry than the starting structure, and the atoms were free to follow.", "The band gap is direct, at the zone-boundary point k = (0.5, 0.5, 0). Both edges of the gap belong to the majority spin. The conduction bands are as low at a point near k = (0.5, 0.06, −0.1), to within 0.01 eV. Here k is in the reciprocal axes of the conventional cell."]}, "run_times": {"relaxation_and_ground_state": ["The learned potential PET-MAD, first guess at the structure, which DFT may not use (9 atoms): 10 s on 4 vCPUs (AMD EPYC).", "r²SCAN+U+rVV10 single point, 17 runs: from 9 s (9 atoms, 16 k-points, spin-polarised, light settings) to 37 s (18 atoms, 12 k-points, spin-polarised, light settings) on 4 vCPUs, summing to 5.2 min.", "r²SCAN+U+rVV10 single point, 5 runs (18 atoms, spin-polarised, light settings): from 10 s (12 k-points) to 29 s (32 k-points) on 16 vCPUs (Intel Xeon), summing to 1.7 min.", "r²SCAN+U+rVV10 search for the lowest filling of the orbitals, 3 runs (9 atoms, spin-polarised, light settings): from 16 s (8 k-points) to 2.8 min (2×2×2 k-mesh) on 4 vCPUs (AMD EPYC), summing to 4.9 min.", "r²SCAN+U+rVV10 relaxation, 8 runs (spin-polarised): from 12 s (9 atoms, 30 k-points, 2 steps) to 1.9 min (18 atoms, 18 k-points, 12 steps) on 16 vCPUs, summing to 5.3 min.", "r²SCAN+U+rVV10 single point with band energies, 4 runs (9 atoms, spin-polarised): from 18 s (128 k-points, bands at 59 k-points) to 39 s (128 k-points, bands at 78 k-points) on 16 vCPUs, summing to 1.7 min.", "r²SCAN+U+rVV10+SOC single point with band energies (9 atoms, 3×3×3 k-mesh, bands at 18 k-points): 25 s on 16 vCPUs (AMD EPYC).", "Together these used 3.1 vCPU-hours."]}}